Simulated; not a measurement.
{"fragment": "Al(N(CH3)2)2Cl", "formula": "AlC4H12N2Cl", "face": "IrAl(110)", "about": "Part of a network of reactions for the thermal atomic layer deposition of IrAl on itself. The slab was cut from the crystal at rev-vdW-DF2's lattice (a = 3.006 Å), and is 6.5 Å thick, with its lowest 50% of atoms held and Al and Ir outermost. In rev-vdW-DF2 it had the lowest surface energy, by only 1 to 3%, of 8 endings of 5 low-index faces that aren't polar, each in its smallest cell, at chemical potentials midway between those of the film's equilibria with its two neighbouring solids. In rev-vdW-DF2's tests of this slab with Cl, CO and an adatom, a finer k-mesh than the energies' moved an energy of adsorption by up to 0.04 eV (2.2%), a wider cell (where the site was the same) by 0.02 eV (1.0%), and more held layers by 0.08 eV (4.1%), where the percentages are of those energies' mean size.", "method": "Plane-wave PAW DFT. rev-vdW-DF2 made the structures and vibrations, from starts that learned potentials proposed, and r²SCAN+rVV10, optB88-vdW and RPBE are single points on those structures. optB88-vdW is close kin to rev-vdW-DF2, so their agreement shows little, and RPBE has no dispersion, so it binds large fragments too weakly. A star marks what is adsorbed. Each fragment is alone in its cell on a clean face, where a film that grows is crowded and rough. Energies are electronic, with no zero-point energy unless they say so. The slab is Al32Ir32, with its lowest 32 atoms held, in a cell of 1.02 nm² by 25 Å, with a dipole correction. Its k-mesh is 2×2 shifted for structures and 3×3 for energies, which are extrapolated from a Gaussian smearing of 0.2 eV. Each energy had a search for lower electronic states. rev-vdW-DF2's also tested for a magnet, and the other methods have spin only where it found one. Free molecules and solids were relaxed in rev-vdW-DF2 too, in cells and meshes of their own, and each method has one cutoff for them and the slab. Atoms count as bonded within 1.22 times the sum of their covalent radii plus 0.1 Å, and hollows of different stacking aren't told apart. Wavenumbers are with the slab held still, so by the reduced mass the stretch of a bond to one of its atoms is too low, by up to about half where that atom is much the lighter.", "search": "The learned potential PET-MAD relaxed 112 starts, which were made by docking it at random sites. It then tried 96 changes to the lowest. Another learned potential relaxed 144 more starts. DFT relaxed 5 of the proposed structures.", "known_errors": ["Against 9 binding energies of H, O and small molecules on Ru, Rh and Ir, derived from measurements, the mean absolute error was 0.33 eV (29% of the mean size) in rev-vdW-DF2, 0.49 (43%) in r²SCAN+rVV10, 0.33 (29%) in optB88-vdW and 0.29 (25%) in RPBE. In rev-vdW-DF2, all of them were too strong. RPBE's error is mostly that of NH₃ and two alkanes, which it binds too weakly or not at all. In rev-vdW-DF2, 7 differences between them of over 0.2 eV (0.61 on average) were 25% off, and 100% had the right sign. So rev-vdW-DF2 missed our pass mark (0.2 eV and 25%, with differences under 50% off and 85% right in sign). Trends between faces are barely tested. No measured case had a halogen, a precursor or a large ligand, or was on Mo or a compound.", "In all 26 whole reactions that were checked against tabulated enthalpies (of metal halides, carbonyls and RuO₄), all four methods put the way from the gaseous precursor to the film too far uphill, by a mean 1.6 to 1.9 eV a molecule (47% to 57% of the mean size). Their spread doesn't show this error, and how it's shared among the steps is unknown.", "A random 75 early fragments were searched again, about three times as hard and from another seed. In rev-vdW-DF2 that found a state over 0.1 eV lower (3% of a mean formation energy) in 6 of them, by at most 0.8 eV. The larger ones among them had had about 50 to 65 starts on PET-MAD, where later ones have 112."], "first_starts_that_became_something_else_on_PET-MAD": {"Al(N(CH3)2)2* + Cl*": 18}, "adsorption_energy_eV": {"reaction": "Al(N(CH3)2)2Cl(g) → Al(N(CH3)2)2Cl*", "rev-vdW-DF2": -2.98, "r²SCAN+rVV10": -3.19, "optB88-vdW": -3.14, "RPBE": -1.32, "range": "1.87 eV, 70% of their mean size (0.21 eV without RPBE)", "signs": "agree"}, "formation_energy_eV": {"reaction": "Al(solid) + 4 CH4(g) + 2 NH3(g) + HCl(g) → Al(N(CH3)2)2Cl* + 5.5 H2(g)", "rev-vdW-DF2": -0.8, "r²SCAN+rVV10": -0.55, "optB88-vdW": -1.28, "RPBE": 1.87, "range": "3.15 eV, 280% of their mean size (0.73 eV without RPBE)", "signs": "differ, but only by RPBE's"}, "desorption": {"about": "Whole, by detailed balance with an ideal gas, assuming that every collision sticks with no barrier, on 15 sites a nm². It may react sooner. The adsorbate's atoms vibrate harmonically on a rigid slab, with imaginary modes and those under 50 cm⁻¹ raised to that, which understates the entropy of what is loosely bound.", "°C": [200, 300, 400], "rev-vdW-DF2_zero_point_change_on_adsorbing_eV": 0.06, "free_energy_of_adsorption_at_10_Pa_eV": {"rev-vdW-DF2": [-1.38, -1.06, -0.74], "r²SCAN+rVV10": [-1.59, -1.27, -0.96], "optB88-vdW": [-1.54, -1.22, -0.91], "RPBE": [0.27, 0.59, 0.91]}, "log10_rate_constant_per_s": {"rev-vdW-DF2": [-10.9, -5.6, -1.8], "r²SCAN+rVV10": [-13.2, -7.4, -3.4], "optB88-vdW": [-12.6, -7.0, -3.1], "RPBE": [6.7, 9.0, 10.6], "range": [19.9, 16.4, 14.0], "range_without_RPBE": [2.3, 1.8, 1.6]}}, "in_rev-vdW-DF2": {"bonded": "Al to 2 Al and 1 Ir; N to 1 Al (×2)", "bonds_to_the_slab_Å": {"Al1–Ir(s)": [2.47], "Al1–Al(s)": [2.94, 2.94], "N6–Al(s)": [2.04], "N15–Al(s)": [2.04]}, "own_bonds_Å": {"Al1–N6": 1.99, "C2–N6": 1.48, "N6–C7": 1.49, "Al1–N15": 1.99, "C11–N15": 1.48, "N15–C16": 1.49, "Al1–Cl20": 2.17}, "bader_charge_e": -0.25, "bader_charges_e": {"Al1": 2.29, "C2": 0.29, "N6": -1.48, "C7": 0.29, "C11": 0.29, "N15": -1.48, "C16": 0.29, "Cl20": -0.82}, "work_function_eV": {"clean": 5.22, "with_it": 4.74}, "d_band_centre_of_the_bonded_atoms_when_clean_eV": -1.69, "largest_move_of_a_slab_atom_Å": 0.43, "wavenumbers_cm-1": "56 58 78 85 140 149 182 188 204 205 217 231 254 264 276 285 334 358 359 441 442 483 502 513 874 879 1013 1015 1075 1078 1083 1087 1139 1141 1200 1201 1380 1384 1409 1413 1414 1420 1429 1433 1433 1446 1450 1459 2892 2896 2908 2909 2948 2952 2978 2978 2988 3001 3002 3003", "poses_and_their_eV_above_it_on_the_structures_mesh": [["Al to 2 Al and 1 Ir; N to 1 Al (×2)", 0.0], ["Al to 2 Al and 1 Ir; N to 1 Al (×2)", 0.06], ["Al to 1 Al and 2 Ir; N to 1 Al; N to 1 Ir", 0.33], ["Al to 1 Al and 1 Ir; N to 1 Al; Cl to 1 Ir", 0.47]], "structure_Å": "Al1 0.00 0.00 2.20; C2 -0.09 2.85 3.09; H3 0.86 3.01 2.57; H4 -0.65 3.80 3.05; H5 0.11 2.61 4.15; N6 -0.87 1.78 2.43; C7 -2.17 1.68 3.14; H8 -2.72 2.64 3.04; H9 -2.02 1.45 4.20; H10 -2.79 0.89 2.70; C11 2.72 0.87 3.09; H12 3.80 0.65 3.05; H13 2.42 0.97 4.15; H14 2.55 1.82 2.57; N15 1.96 -0.22 2.43; C16 2.31 -1.49 3.14; H17 2.04 -1.42 4.20; H18 1.77 -2.34 2.70; H19 3.39 -1.68 3.04; Cl20 -0.89 -1.26 3.73; Al(s) -1.13 2.06 0.43; Al(s) 2.32 -0.38 0.43; Ir(s) -0.28 -0.39 -0.22"}, "run_times": ["a search for a fragment's poses with the learned potential PET-MAD (84 atoms): 571 s on 16 vCPUs (AMD EPYC).", "relaxations with a learned potential, and not DFT (84 atoms): 22 s on one shared H100.", "rev-vdW-DF2 relaxation of a slab, 6 runs (64 to 84 atoms): 18 to 883 s each on 16 vCPUs (AMD EPYC, Intel Xeon).", "rev-vdW-DF2 single point on a slab, with a search for lower electronic states, 3 runs (64 to 84 atoms): 13 to 689 s each on 16 vCPUs (AMD EPYC, Intel Xeon).", "r²SCAN+rVV10 single point on a slab, with a search for lower electronic states, 2 runs (64 to 84 atoms): 79 to 431 s each on 16 vCPUs (AMD EPYC, Intel Xeon).", "optB88-vdW single point on a slab, with a search for lower electronic states, 2 runs (64 to 84 atoms): 30 to 75 s each on 16 vCPUs (AMD EPYC, Intel Xeon).", "RPBE single point on a slab, with a search for lower electronic states, 2 runs (64 to 84 atoms): 19 to 33 s each on 16 vCPUs (AMD EPYC).", "rev-vdW-DF2 force constants of an adsorbate by finite differences in the DFT code, 4 runs (84 atoms): 308 to 1,085 s each on 16 vCPUs (AMD EPYC, Intel Xeon)."]}